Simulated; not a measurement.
{"fragment": "Rh(acac)3", "formula": "RhC15H21O6", "abbreviations": {"acac": "acetylacetonate, C5H7O2"}, "face": "Rh(211)", "about": "Part of a network of reactions for the thermal atomic layer deposition of Rh on itself. The slab was cut from the crystal at rev-vdW-DF2's lattice (a = 3.811 Å), and is 8.4 Å thick, with its lowest 50% of atoms held. It has (111) terraces three atoms wide, between (100) steps. In rev-vdW-DF2's tests of this slab with Cl, CO and an adatom, a finer k-mesh than the energies' moved an energy of adsorption by up to 0.02 eV (1.3%), a wider cell (where the site was the same) by 0.006 eV (0.4%), and more held layers by 0.03 eV (1.7%), where the percentages are of those energies' mean size. The clean slab has no moment in rev-vdW-DF2, but r²SCAN+rVV10 has a magnetic state that is 2 meV an atom lower, which isn't used.", "method": "Plane-wave PAW DFT. rev-vdW-DF2 made the structures and vibrations, from starts that learned potentials proposed, and r²SCAN+rVV10, optB88-vdW and RPBE are single points on those structures. optB88-vdW is close kin to rev-vdW-DF2, so their agreement shows little, and RPBE has no dispersion, so it binds large fragments too weakly. A star marks what is adsorbed. Each fragment is alone in its cell on a clean face, where a film that grows is crowded and rough. Energies are electronic, with no zero-point energy unless they say so. The slab is Rh120, with its lowest 60 atoms held, in a cell of 1.78 nm² by 30 Å, with a dipole correction. Its k-mesh is 2×2 shifted for structures and 2×2 shifted for energies, which are extrapolated from a Gaussian smearing of 0.2 eV. Each energy had a search for lower electronic states. rev-vdW-DF2's also tested for a magnet, and the other methods have spin only where it found one. Free molecules and solids were relaxed in rev-vdW-DF2 too, in cells and meshes of their own, and each method has one cutoff for them and the slab. Atoms count as bonded within 1.22 times the sum of their covalent radii plus 0.1 Å, and hollows of different stacking aren't told apart. Wavenumbers are with the slab held still, so by the reduced mass the stretch of a bond to one of its atoms is too low, by up to about half where that atom is much the lighter.", "search": "The learned potential PET-MAD relaxed 112 starts, which were made by bringing the free molecule down onto the face, so a form that lies behind a barrier isn't among them. It then tried 96 changes to the lowest. Another learned potential relaxed 144 more starts. DFT relaxed 4 of the proposed structures. Its metal stayed off the slab. ", "known_errors": ["Against 9 binding energies of H, O and small molecules on Ru, Rh and Ir, derived from measurements, the mean absolute error was 0.33 eV (29% of the mean size) in rev-vdW-DF2, 0.49 (43%) in r²SCAN+rVV10, 0.33 (29%) in optB88-vdW and 0.29 (25%) in RPBE. In rev-vdW-DF2, all of them were too strong. RPBE's error is mostly that of NH₃ and two alkanes, which it binds too weakly or not at all. In rev-vdW-DF2, 7 differences between them of over 0.2 eV (0.61 on average) were 25% off, and 100% had the right sign. So rev-vdW-DF2 missed our pass mark (0.2 eV and 25%, with differences under 50% off and 85% right in sign). Trends between faces are barely tested. No measured case had a halogen, a precursor or a large ligand, or was on Mo or a compound.", "In all 26 whole reactions that were checked against tabulated enthalpies (of metal halides, carbonyls and RuO₄), all four methods put the way from the gaseous precursor to the film too far uphill, by a mean 1.6 to 1.9 eV a molecule (47% to 57% of the mean size). Their spread doesn't show this error, and how it's shared among the steps is unknown.", "A random 75 early fragments were searched again, about three times as hard and from another seed. In rev-vdW-DF2 that found a state over 0.1 eV lower (3% of a mean formation energy) in 6 of them, by at most 0.8 eV. The larger ones among them had had about 50 to 65 starts on PET-MAD, where later ones have 112."], "adsorption_energy_eV": {"reaction": "Rh(acac)3(g) → Rh(acac)3*", "rev-vdW-DF2": -2.83, "r²SCAN+rVV10": -3.49, "optB88-vdW": -2.98, "RPBE": 0.02, "range": "3.51 eV, 151% of their mean size (0.66 eV without RPBE)", "signs": "too near zero to tell"}, "formation_energy_eV": {"reaction": "Rh(solid) + 15 CH4(g) + 6 H2O(g) → Rh(acac)3* + 25.5 H2(g)", "rev-vdW-DF2": 13.89, "r²SCAN+rVV10": 15.15, "optB88-vdW": 13.15, "RPBE": 19.68, "range": "6.53 eV, 42% of their mean size (2.00 eV without RPBE)", "signs": "agree"}, "desorption": {"about": "Whole, by detailed balance with an ideal gas, assuming that every collision sticks with no barrier, on 15 sites a nm². It may react sooner. The adsorbate's atoms vibrate harmonically on a rigid slab, with imaginary modes and those under 50 cm⁻¹ raised to that, which understates the entropy of what is loosely bound.", "°C": [200, 300, 400], "rev-vdW-DF2_zero_point_change_on_adsorbing_eV": -0.05, "free_energy_of_adsorption_at_10_Pa_eV": {"rev-vdW-DF2": [-1.19, -0.84, -0.5], "r²SCAN+rVV10": [-1.85, -1.5, -1.16], "optB88-vdW": [-1.35, -1.0, -0.65]}, "log10_rate_constant_per_s": {"rev-vdW-DF2": [-9.1, -3.9, -0.2], "r²SCAN+rVV10": [-16.1, -9.7, -5.1], "optB88-vdW": [-10.8, -5.2, -1.4], "range": [7.0, 5.8, 4.9]}, "unbound_at_this_structure_or_too_weakly_bound_for_a_rate_in": ["RPBE"]}, "in_rev-vdW-DF2": {"bonded": "C to 1 Rh (×3); O to 1 Rh", "bonds_to_the_slab_Å": {"C20–Rh(s)": [2.15], "O21–Rh(s)": [2.08], "C22–Rh(s)": [2.18], "C36–Rh(s)": [2.24]}, "own_bonds_Å": {"C2–C6": 1.51, "Rh1–O7": 2.01, "C6–O7": 1.28, "C6–C8": 1.41, "C8–C10": 1.4, "C10–C11": 1.51, "Rh1–O15": 2.0, "C10–O15": 1.28, "C16–C20": 1.5, "Rh1–O21": 2.02, "C20–O21": 1.38, "C20–C22": 1.44, "C22–C24": 1.44, "C24–C25": 1.5, "Rh1–O29": 2.03, "C24–O29": 1.27, "C30–C34": 1.5, "Rh1–O35": 2.01, "C34–O35": 1.27, "C34–C36": 1.44, "C36–C38": 1.44, "C38–C39": 1.5, "Rh1–O43": 2.01, "C38–O43": 1.28}, "bader_charge_e": -0.07, "bader_charges_e": {"Rh1": 1.41, "C2": 0.02, "C6": 0.75, "O7": -1.04, "C8": -0.05, "C10": 0.74, "C11": 0.02, "O15": -1.05, "C16": 0.02, "C20": 0.48, "O21": -0.99, "C22": -0.11, "C24": 0.79, "C25": 0.01, "O29": -1.04, "C30": 0.01, "C34": 0.78, "O35": -1.04, "C36": -0.13, "C38": 0.76, "C39": 0.0, "O43": -1.05}, "work_function_eV": {"clean": 5.14, "with_it": 3.81}, "d_band_centre_of_the_bonded_atoms_when_clean_eV": -1.6, "largest_move_of_a_slab_atom_Å": 0.11, "wavenumbers_cm-1": "22 31 36 47 51 55 68 72 74 89 98 101 113 117 133 169 181 185 193 198 204 212 218 227 230 234 252 254 261 264 299 308 325 333 350 372 415 418 433 442 456 468 506 517 543 589 604 623 626 643 655 669 676 683 739 765 771 837 889 896 914 927 941 976 977 986 989 993 1001 1004 1008 1011 1013 1018 1019 1106 1153 1192 1195 1219 1241 1257 1322 1333 1339 1339 1347 1349 1383 1383 1393 1396 1399 1400 1405 1408 1412 1422 1423 1427 1431 1434 1448 1458 1468 1497 1512 1543 2868 2901 2921 2929 2952 2954 2956 2958 2959 2988 2993 2997 3009 3011 3013 3015 3033 3038 3054 3056 3116", "poses_and_their_eV_above_it_on_the_structures_mesh": [["C to 1 Rh (×3); O to 1 Rh", 0.0], ["C to 1 Rh (×4); O to 1 Rh (×2)", 0.04], ["C to 1 Rh (×5); O to 1 Rh (×2)", 0.18], ["C to 1 Rh (×5); O to 1 Rh (×3)", 0.3]], "structure_Å": "Rh1 0.00 0.00 3.54; C2 -1.48 0.89 7.45; H3 -2.44 0.37 7.39; H4 -1.05 0.76 8.45; H5 -1.68 1.96 7.28; C6 -0.57 0.38 6.37; O7 -1.01 0.59 5.18; C8 0.63 -0.26 6.72; H9 0.85 -0.34 7.78; C10 1.58 -0.81 5.84; C11 2.82 -1.47 6.39; H12 3.71 -0.96 6.00; H13 2.85 -1.44 7.49; H14 2.87 -2.51 6.05; O15 1.52 -0.82 4.56; C16 3.07 -1.84 2.02; H17 3.31 -1.55 3.06; H18 3.54 -1.11 1.34; H19 3.47 -2.84 1.81; C20 1.57 -1.79 1.87; O21 1.06 -0.52 1.89; C22 0.75 -2.90 2.27; H23 1.25 -3.86 2.43; C24 -0.54 -2.80 2.91; C25 -1.43 -4.01 2.95; H26 -0.89 -4.93 2.68; H27 -2.25 -3.88 2.22; H28 -1.89 -4.11 3.95; O29 -1.00 -1.77 3.49; C30 1.67 3.85 2.73; H31 1.23 4.77 2.32; H32 2.48 3.53 2.05; H33 2.12 4.04 3.72; C34 0.66 2.74 2.84; O35 1.05 1.71 3.49; C36 -0.65 2.93 2.29; H37 -0.96 3.99 2.23; C38 -1.74 1.99 2.36; C39 -3.16 2.49 2.30; H40 -3.25 3.45 1.77; H41 -3.50 2.63 3.34; H42 -3.81 1.74 1.83; O43 -1.62 0.74 2.62; Rh(s) 0.76 -2.72 0.10; Rh(s) 0.23 -0.08 0.04; Rh(s) -0.38 2.57 0.09"}, "run_times": ["a search for a fragment's poses with the learned potential PET-MAD (163 atoms): 2,488 s on 16 vCPUs (AMD EPYC).", "relaxations with a learned potential, and not DFT (163 atoms): 78 s on one shared H100.", "rev-vdW-DF2 relaxation of a slab, 5 runs (120 to 163 atoms): 124 to 5,495 s each on 16 vCPUs (AMD EPYC, Intel Xeon).", "rev-vdW-DF2 single point on a slab, with a search for lower electronic states, 4 runs (120 to 163 atoms): 100 to 927 s each on 16 vCPUs (AMD EPYC).", "r²SCAN+rVV10 single point on a slab, with a search for lower electronic states, 2 runs (120 to 163 atoms): 256 to 1,395 s each on 16 vCPUs (AMD EPYC, Intel Xeon).", "optB88-vdW single point on a slab, with a search for lower electronic states, 2 runs (120 to 163 atoms): 78 to 389 s each on 16 vCPUs (AMD EPYC, Intel Xeon).", "RPBE single point on a slab, with a search for lower electronic states, 2 runs (120 to 163 atoms): 68 to 106 s each on 16 vCPUs (AMD EPYC).", "rev-vdW-DF2 force constants of an adsorbate by finite differences in the DFT code, 8 runs (163 atoms): 2,033 to 4,007 s each on 16 vCPUs (AMD EPYC, Intel Xeon)."]}